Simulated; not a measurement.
{"formula": "Ag2GaBO4", "space_group": "I-4", "property": "band gap under pressure", "method": {"name": "r²SCAN, from cells of slightly less and more volume with the shape and atoms relaxed, at 0 K", "program": "dft", "known_error": "In our tests of r²SCAN on nine mostly stiff crystals without moments, the gap's dE/d ln V was on average 1.0 eV from the measured one and its dE/dP 7 meV per GPa, though a soft crystal's error per GPa can be many times that."}, "notes": ["The remaining notes are on the crystal's structure and ground state.", "r²SCAN puts Cu's and Ag's filled d levels too high, so such a compound's gap is typically 0.8 to 1.5 eV too narrow, and can close."], "caution": "Some of these results are doubtful; see the notes after them.", "structure": {"cell": {"a": 4.894, "c": 7.507}, "sites": [["Ag", "2a", 0, 0, 0], ["Ag", "2c", 0, 0.5, 0.25], ["Ga", "2b", 0, 0, 0.5], ["B", "2d", 0, 0.5, 0.75], ["O", "8g", 0.1277, 0.2842, 0.6385]], "relaxed_in": "r²SCAN", "starting_structure": "a calculated one from the Alexandria database"}, "values": {"gap_slope_with_pressure_meV_per_GPa": 3.7, "gap_slope_with_log_volume_eV": -0.56, "least_direct_gap_slope_with_log_volume_eV": -1.0, "hydrostatic_bulk_modulus_GPa": 152}, "ground_state": {"method": "r²SCAN", "program": "dft", "energy_above_hull_meV_per_atom": 77, "band_gap_eV": 0.91, "magnetic_order": "none"}, "notes_on_the_results": {"notes": ["With 2% less and more volume (steps of 0.02 in ln V), and the shape and atoms relaxed, the pressure changes by +3.16 and −2.91 GPa, which is a bulk modulus of 152 GPa. Each 1% of volume changes a by 0.22% and c by 0.55%.", "The r²SCAN gap changes by +11 meV when squeezed and by −11 meV when stretched, so dE/d ln V is −0.56 eV and dE/dP is 3.7 meV per GPa.", "The least direct gap changes by +21 meV when squeezed and by −19 meV when stretched, so its dE/d ln V is −1.00 eV and its dE/dP is 6.6 meV per GPa.", "A slope of under 1 eV in the volume is within the method's error, so even its sign is unsure."]}, "run_times": {"this_property": ["r²SCAN relaxation in a fixed cell, 3 runs (8 atoms, 432 k-points): from 7 s (1 step) to 24 s (4 steps) on 4 vCPUs, summing to 52 s.", "r²SCAN relaxation in a fixed cell, 4 runs (8 atoms, 432 k-points): from 7 s (1 step) to 8 s (2 steps) on 16 vCPUs (AMD EPYC), summing to 31 s.", "r²SCAN single point with band energies, 3 runs (8 atoms, 245 k-points, bands at 43 k-points): 11 to 14 s each on 4 vCPUs (AMD EPYC), summing to 38 s.", "Together these used 14 vCPU-minutes."]}}